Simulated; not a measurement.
{"formula": "RbIrO4", "space_group": "C2/c", "property": "Mössbauer parameters", "of": {"nucleus": "193Ir"}, "method": {"name": "r²SCAN", "program": "dft", "known_error": "These runs use's own PAW data, which differ from the ground state's."}, "notes": ["Spin–orbit coupling is left out, which can move the gradients at and beside Ir. In our tests it moved some heavy elements' by next to nothing, and Bi's in Bi₂Se₃ by over half."], "caution": "The crystal's structure or ground state is in some doubt; see the notes after the results.", "values": {"sites": {"Ir": {"isomer_shift_mm_per_s": 1.99, "quadrupole_splitting_mm_per_s": 0.88, "Vzz_1e21_V_per_m2": 5.47, "asymmetry": 0.48, "Vzz_axis": "at 18° to its shortest bond (to O)"}}}, "structure": {"cell": {"a": 6.754, "b": 10.951, "c": 6.206, "beta": 107.94}, "sites": [["Rb", "4e", 0, 0.168, 0.25], ["Ir", "4e", 0, 0.5005, 0.25], ["O", "8f", 0.0038, 0.3849, 0.5266], ["O", "8f", 0.2359, 0.0375, 0.6627]], "relaxed_in": "r²SCAN", "starting_structure": "a calculated one from the Alexandria database"}, "ground_state": {"method": "r²SCAN", "program": "dft", "energy_above_hull_meV_per_atom": 21, "magnetic_order": "none"}, "notes_on_the_results": {"notes": ["The parameters are for atoms at rest. Velocities are for the γ ray of 73 keV. The splitting has the sign of eQVzz, for the ground level's tabulated quadrupole moment Q of +751 mb (Stone, IAEA, INDC(NDS)-0833, 2021).", "By Löwdin's projections in the DFT code, Ir's d orbitals hold 6.51 electrons, and dxy + dx²−y² − (dxz + dyz)/2 − dz² is +0.67, with z along the axis of Vzz. These counts move charge from anions to cations, so they compare only between sites with like neighbours, and to about 0.03 electron. A positive imbalance makes Vzz more positive, but uneven p orbitals, which aren't counted, often outweigh it.", "The isomer shift is against Ir metal, from the density at the nucleus by a straight line that is fitted to the measured shifts of 7 sites. So few sites make the known error itself unsure, and five of them are complex ions, which we calculated in salts of our own choice.", "The remaining notes are on the crystal's structure and ground state.", "In our tests on compounds of Rh, Ir, Pd, Pt or Au with oxygen or a halogen, so narrow a gap in r²SCAN was typically 45 to 65% narrower than HSE06's, which may itself be too wide."]}, "run_times": {"this_property": ["r²SCAN single point with electric field gradients (12 atoms, 180 k-points): 37 s on 4 vCPUs (Intel Xeon).", "r²SCAN single point (12 atoms, 180 k-points): 38 s on 4 vCPUs (Intel Xeon).", "Together these used 5.0 vCPU-minutes."]}}